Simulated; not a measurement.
{"material": "amorphous C₈₀H₂₀ at 2.796 g/cm³", "nominal_atomic_percent": {"C": 80.0, "H": 20.0}, "how_its_cells_were_made": "Learned potentials (NEPs) cooled 6 melts of about 117 atoms (starting temperature 4000 K) at 8.8 to 140 K/ps, at the stated density. Of several coolings of each, the amorphous one of lowest energy was annealed by the learned potential PET-MAD. The amorphous ones were 6 from NEP89. VASP, in r²SCAN+rVV10 without spin, then relaxed each glass's atoms at 0 K. Springs hindered gas molecules from forming while it was hot. The density is an input. So fast a quench leaves far more dangling bonds than a real film has, and the composition may really crystallise or unmix.", "cell": "Number 3 of 6. One cell's values scatter about the glass's.", "atoms_in_the_cell": {"C": 91, "H": 22}, "structure": {"method": "A learned potential's quench, last relaxed in r²SCAN+rVV10 by our DFT code.", "cubic_cell_side_angstrom": 8.717, "positions_angstrom": {"C": [[1.15, 4.95, 7.44], [4.15, 2.48, 5.03], [4.41, 7.35, 0.7], [5.2, 6.53, 7.27], [1.5, 7.75, 6.85], [0.58, 8.05, 7.86], [5.16, 3.09, 5.88], [7.0, 4.51, 7.32], [6.32, 6.96, 3.95], [6.53, 2.54, 5.66], [1.51, 5.36, 8.64], [0.41, 2.6, 2.26], [1.75, 4.34, 0.97], [1.5, 1.45, 8.21], [3.39, 7.67, 2.93], [6.48, 5.98, 0.56], [2.87, 0.32, 4.91], [5.31, 6.65, 8.71], [5.29, 1.25, 1.24], [6.48, 2.08, 0.99], [5.46, 0.22, 2.29], [5.69, 5.14, 6.83], [1.01, 4.89, 3.35], [7.21, 3.14, 4.44], [0.29, 1.25, 2.32], [0.83, 3.32, 3.56], [2.78, 3.17, 5.16], [8.03, 7.42, 7.89], [4.47, 5.15, 3.45], [3.82, 6.79, 6.73], [1.6, 5.46, 4.56], [2.25, 7.83, 2.25], [8.11, 4.46, 1.06], [1.69, 7.02, 4.45], [8.7, 7.06, 2.5], [7.5, 7.05, 0.39], [6.98, 4.55, 0.07], [5.32, 4.21, 1.6], [2.01, 4.93, 2.29], [7.4, 4.81, 2.46], [0.49, 3.4, 0.97], [4.11, 1.63, 0.79], [8.61, 3.2, 4.72], [8.37, 5.74, 3.16], [6.11, 7.25, 6.41], [3.03, 1.79, 1.69], [4.08, 1.01, 5.4], [0.97, 7.48, 5.64], [3.08, 4.05, 0.41], [7.45, 1.24, 0.2], [1.07, 0.19, 0.23], [5.26, 3.77, 3.08], [3.25, 7.94, 0.06], [5.43, 6.32, 2.9], [4.13, 5.32, 4.89], [8.02, 2.04, 7.78], [6.7, 3.82, 3.41], [2.79, 4.73, 5.17], [2.21, 8.22, 0.89], [3.96, 4.53, 1.29], [2.32, 1.57, 7.08], [4.65, 7.57, 2.2], [5.08, 4.57, 5.81], [6.18, 5.49, 1.91], [3.09, 7.59, 4.4], [3.2, 2.3, 2.91], [7.42, 3.1, 6.78], [3.34, 5.01, 2.46], [5.47, 7.54, 5.09], [5.36, 0.41, 4.94], [4.1, 6.83, 5.24], [7.8, 0.35, 5.13], [0.95, 0.5, 3.38], [8.72, 3.33, 6.05], [7.43, 7.29, 6.62], [2.11, 2.56, 3.94], [7.63, 6.34, 4.44], [4.55, 2.42, 3.56], [1.84, 1.09, 4.2], [8.2, 7.54, 5.4], [1.06, 3.52, 7.07], [3.02, 7.95, 7.25], [3.15, 0.54, 6.47], [6.53, 0.98, 5.71], [1.09, 7.72, 3.19], [0.6, 2.64, 8.29], [8.57, 0.47, 1.11], [2.19, 2.78, 6.47], [8.13, 7.74, 1.48], [6.01, 3.47, 0.51], [5.46, 1.08, 3.54]], "H": [[6.48, 8.62, 2.14], [6.38, 0.74, 6.76], [1.62, 6.39, 0.19], [6.93, 2.26, 1.97], [2.66, 4.91, 6.22], [8.36, 1.31, 7.06], [6.85, 0.44, 8.49], [2.05, 1.77, 1.27], [8.66, 0.9, 5.47], [6.46, 1.49, 3.5], [3.25, 3.68, 8.13], [4.04, 2.16, 8.58], [8.62, 5.4, 0.92], [5.31, 3.33, 8.41], [7.78, 0.55, 4.07], [0.81, 5.3, 5.27], [4.88, 2.8, 6.9], [3.24, 5.94, 7.04], [0.86, 5.7, 6.74], [6.73, 7.81, 3.44], [7.46, 5.51, 5.11], [7.74, 5.22, 6.95]]}}, "density": {"method": "It's an input.", "g_per_cm3": 2.8}, "pressure": {"method": "The static pressure at that density, in r²SCAN+rVV10 by our DFT code.", "known_error": "It was within 1.5 GPa of VASP's in 19 films. It depends on the quench, and isn't a prediction of a deposited film's stress.", "caution": "Some of these results are doubtful; see the notes after them.", "gpa": 16.9, "notes_on_the_results": {"caution": ["At this density the quenched network is strongly compressed, so the values below aren't those of a film that is free of stress."]}}, "thermal_conductivity": {"method": "Calculated by the harmonic theory of Allen and Feldman, in r²SCAN+rVV10 without spin, by our plane-wave PAW DFT code. That relaxed the cell's atoms again at its volume, to 0.003 eV/Å, and found its force constants by perturbation theory, at 500 eV and the k-point (¼, ¼, ¼). They were interpolated to 4×4×4 wavevectors. The long-ranged forces of the Born charges are left out in this cell, and the levels there are smeared by 0.05 eV. A mode's diffusivity sums its couplings to the others by the heat flux, and we gave that sum's delta function a Gaussian's standard deviation of 3 meV, which is four spacings of the lower half of the modes. The modes have Bose–Einstein statistics, and the structure is frozen at every temperature. Anharmonicity, the long free paths of sound waves, any electrons' heat and a film's interfaces are left out.", "known_error": "It failed its check, and can read far too low. For 17 films of silicon nitride, silicon and carbon at room temperature, it gave a median 0.7 of the measured value, and 0.4 to 1.0 for eight in ten. It told them apart no better than one constant does. Hydrogenated silicon came out at a third of the measured value, and a bulk diamond-like carbon at under a tenth. Three carbon films read 0.8 to 1.5 at room temperature, and 0.4 to 0.9 at 100 K.", "cautions": ["Some of these results are doubtful; see the notes after them."], "at_300_k_w_per_m_k": 1.97, "along_x_y_and_z_at_300_k_w_per_m_k": [2.08, 1.74, 2.08], "by_temperature_w_per_m_k": {"100 K": 0.437, "150 K": 0.842, "200 K": 1.25, "250 K": 1.63, "300 K": 1.97, "400 K": 2.48, "500 K": 2.82, "600 K": 3.06}, "notes_on_the_results": {"cautions": ["In this cell, halving or doubling the Gaussian changes the value at 300 K by 15%.", "In this cell, halving or doubling the Gaussian changes the value at 100 K by 46%.", "Its response to a field was very uneven, or off by over 10% by the program's estimate, so it was run again without the field."]}}, "run_times": ["r²SCAN+rVV10 relaxation, perturbation theory with a field and Allen–Feldman sums in our DFT code (113 atoms): 452 s on 16 vCPUs (AMD EPYC).", "r²SCAN+rVV10 relaxation, perturbation theory and Allen–Feldman sums in our DFT code (113 atoms): 347 s on 16 vCPUs (AMD EPYC)."]}